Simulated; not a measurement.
{"formula": "BiRhS", "space_group": "P2_13", "property": "Seebeck coefficient against doping and temperature", "of": {"carriers": "electrons"}, "method": {"name": "Boltzmann equation at a constant relaxation time, on HSE06's bands with spin–orbit coupling, as our own script fitted them to its levels and r²SCAN's", "program": "The DFT code and BoltzTraP2 26.3.1", "known_error": "In our tests on 16 doped crystals with gaps under 1 eV in r²SCAN, it missed 66 measured coefficients by 20 μV/K in the median, and nine in ten by under 70."}, "notes": ["BoltzTraP2 interpolated the bands from 288 k-points that symmetry leaves distinct, and misses further points near the edges by about 2 meV.", "Each mass is that of one parabolic band with as many electrons and the same conductivity or Seebeck coefficient. Those are of the electrons alone, and count the undoped crystal's own among them.", "While one sign of carrier conducts, the coefficient depends on how the relaxation time changes with energy, and not on its length. The second set of values has scattering in proportion to the density of states, which in doped crystals missed measurements by more, nearly always falling short, and sometimes had the wrong sign.", "Doping only moves the Fermi level in the static crystal's bands, which is crude at 10²¹ per cm³. Phonon drag and polarons are left out, and whether the crystal can be so doped or so heated isn't calculated.", "The remaining notes are on the crystal's structure and ground state.", "Without spin–orbit coupling, the gap in r²SCAN of a compound of Pb, Bi or Po can be far wider than the real one, as it is in PbTe and Bi₂Te₃.", "With spin–orbit coupling a gap in r²SCAN is usually too narrow, so it needn't be nearer the real one than the gap without."], "caution": "Some of these results are doubtful; see the notes after them.", "structure": {"cell": {"a": 6.183}, "sites": [["Bi", "4a", 0.3723, 0.3723, 0.3723], ["Rh", "4a", 0.0205, 0.0205, 0.0205], ["S", "4a", 0.6185, 0.6185, 0.6185]], "relaxed_in": "r²SCAN", "starting_structure": "a calculated one from the Materials Project"}, "values": {"net_doping_per_cm3": [1e+18, 1e+19, 1e+20, 1e+21], "seebeck_coefficient_microvolt_per_K": {"300 K": [-658, -460, -264, -90], "600 K": [-621, -538, -342, -154], "900 K": [139, -335, -382, -192]}, "seebeck_coefficient_with_scattering_by_density_of_states_microvolt_per_K": {"300 K": [-611, -414, -224, -62], "600 K": [-372, -490, -298, -113], "900 K": [343, -46, -330, -150]}, "conductivity_over_relaxation_time_1e18_per_ohm_m_s": {"300 K": [0.02, 0.2, 2.0, 24], "600 K": [0.024, 0.22, 2.2, 23], "900 K": [0.25, 0.31, 2.3, 23]}, "undoped_seebeck_coefficient_microvolt_per_K": {"600 K": 346, "900 K": 204}, "undoped_seebeck_coefficient_with_scattering_by_density_of_states_microvolt_per_K": {"600 K": 569, "900 K": 368}, "undoped_conductivity_over_relaxation_time_1e18_per_ohm_m_s": {"600 K": 0.014, "900 K": 0.27}, "undoped_carriers_of_each_sign_per_cm3": {"600 K": 1.6e+17, "900 K": 3.5e+18}, "fermi_level_above_the_conduction_band_bottom_eV": {"300 K": [-0.13, -0.07, 0.0, 0.11], "600 K": [-0.31, -0.19, -0.07, 0.09], "900 K": [-0.41, -0.33, -0.15, 0.06]}, "conductivity_mass_in_electron_masses": {"300 K": [1.4, 1.4, 1.4, 1.2], "600 K": [1.3, 1.3, 1.3, 1.2], "900 K": [1.3, 1.3, 1.2, 1.2]}, "seebeck_mass_in_electron_masses": {"300 K": [3.6, 3.6, 3.5, 3.2], "600 K": [3.3, 3.3, 3.3, 3.2], "900 K": [3.1, 3.1, 3.1, 3.0]}, "highest_power_factor_over_relaxation_time_1e10_W_per_m_K2_s": {"300 K": 21, "600 K": 55, "900 K": 83}, "doping_at_that_power_factor_per_cm3": {"300 K": 5e+20, "600 K": 1e+21, "900 K": 1e+21}, "seebeck_coefficient_at_that_power_factor_microvolt_per_K": {"300 K": -136, "600 K": -154, "900 K": -192}, "gap_of_these_bands_eV": 0.74}, "ground_state": {"method": "r²SCAN", "program": "dft", "energy_above_hull_meV_per_atom": 0, "magnetic_order": "none"}, "notes_on_the_results": {"notes": ["The bands are r²SCAN's, corrected by a fit to HSE06's own levels at 34 k-points. Near the edges the fit misses a point that is left out of it by about 6 meV, on average.", "The bands have a gap of 0.74 eV, against a gap of 0.46 eV in r²SCAN with spin–orbit coupling.", "Within 0.3 eV of their bottom, the conduction bands have minima at a point near k = (0.12, 0.02, 0) (one valley, with one spin), at a point near k = (0.45, 0.45, 0.45) (one valley, 0.02 eV higher), at a point near k = (0.12, 0, 0) (6 valleys, with one spin, 0.02 eV higher), at a point near k = (0.5, 0.5, 0.45) (one valley, 0.04 eV higher) and further off at other points. Here k is in the reciprocal axes of the conventional cell. Valleys with a barrier of under 15 meV between them count as one. Where the coupling parts the spins, a valley that is named for a point may lie beside it.", "The undoped crystal's own electrons and holes change the coefficient by 10 μV/K or more up to 10¹⁸ per cm³ at 600 K and up to 10¹⁹ at 900 K, and the second set's often at heavier doping and lower temperature too. Those values, of which some even have their sign reversed, hang on the gap, and on giving electrons and holes the same relaxation time.", "The undoped values hang on the gap, and the coefficient above all on the assumption that electrons and holes have the same relaxation time. At 300 K the gap is too wide for the sums to give them.", "The highest power factor is sought among the dopings of 10¹⁷ to 10²¹ per cm³ that give the coefficient the carriers' own sign, and leave the Fermi level within 0.5 eV of the gap. At 600 and 900 K it is still rising at one of those limits."]}, "run_times": {"this_property": ["r²SCAN+SOC single point with band energies, 10 runs (12 atoms, 5×5×5 k-mesh): from 14 s (bands at 2 k-points) to 48 s (bands at 69 k-points) on 16 vCPUs (AMD EPYC), summing to 4.7 min.", "Gaussian-process model of a hybrid's correction to the bands, 3 runs: 2 to 3 s each on 4 vCPUs (AMD EPYC), summing to 7 s.", "HSE06+SOC single point with band energies, 3 runs (12 atoms, 3×3×3 k-mesh, light settings): from 2.2 min (bands at 9 k-points) to 3.9 min (bands at 12 k-points) on 32 vCPUs (AMD EPYC), summing to 10 min.", "BoltzTraP2, band interpolation and Boltzmann transport (12 atoms, 18 bands, 288 irreducible k-points): 14 s on 4 vCPUs (AMD EPYC).", "BoltzTraP2, band interpolation and search for valleys (12 atoms, 18 bands, 288 irreducible k-points): 8 s on 4 vCPUs (AMD EPYC).", "Together these used 6.6 vCPU-hours."]}}